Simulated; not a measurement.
{"formula": "Tb4Si2O7S3", "space_group": "I4_1/amd", "property": "relaxed structure and formation energy", "method": {"name": "r²SCAN", "program": "our DFT code", "known_error": "On compounds of trivalent lanthanides with 4f in the core in our tests, it missed measured volumes by 1.5% and five formation enthalpies by 0.1 eV per atom on average. Its competing phases and elements may have used any of our builds. Put on one zero, their energies agreed within 0.13 meV per atom in nine of ten, but about one magnetic run in fifty ended in another state."}, "notes": ["A learned potential took the relaxation's first steps, and DFT finished it. No distortion of lower symmetry was looked for, except any that an order of spins or orbitals brings, so the crystal may be unstable against one.", "The hull is built from a list of measured and predicted phases of these elements, in the same method. Most of those were relaxed by a learned potential and then loosely by DFT, which in a few left the potential's cell as it was.", "A label such as Tb1 counts that element's sites, in the structure's order.", "Our list of phases has no other structure of this formula, so none was compared.", "Tb is calculated as trivalent, with its 4f electrons held in the core, so their moment and levels are left out. Its PAW file is pslibrary's, regenerated with an added f projector that was set by agreement with VASP.", "Holding 4f in the core leaves false steps in formation energy from one lanthanide to the next. In our tests against measurement, and relative to La₂O₃, the sesquioxides in plain r²SCAN are bound too weakly by 0.4 eV for each Pr, 0.25 for Nd and 0.1 for Sm, and too strongly by up to 0.1 for Tb to Er and 0.2 for Tm. Gd's and Lu's, with 4f in the valence, are 0.15 and 0.2 too weak on that scale. The steps are smaller in alloys. The energy above the hull mostly cancels these steps. A frozen 4f shell overstates the lanthanides' contraction. In our r²SCAN tests against measured cells, insulators' volumes were typically 2% too large with Pr or Nd and 1 to 2% too small with Dy to Tm, against 0.5% too large with Y, La or Lu. Tb's filled 4f level can really lie above the anions' bands, and narrow the gap greatly. Tb₂O₃'s measured optical gap is 3.8 eV (quoted by Gillen et al., arXiv:1208.0503), while in our test HSE06 gave 5.1 with Tb's 4f shell frozen.", "The gap in r²SCAN is usually too narrow, unless a real 4f level lies inside it."], "structure": {"origin_choice": 2, "cell": {"a": 11.689, "c": 13.694}, "sites": [["Tb", "16g", 0.1721, 0.4221, 0.875], ["Tb", "16h", 0, 0.0133, 0.3411], ["Si", "16h", 0, 0.1248, 0.0963], ["O", "8e", 0, 0.25, 0.148], ["O", "16h", 0, 0.0181, 0.1739], ["O", "32i", 0.1222, 0.1088, 0.0418], ["S", "4a", 0, 0.75, 0.125], ["S", "4b", 0, 0.25, 0.375], ["S", "16f", 0.3532, 0, 0]], "relaxed_in": "r²SCAN", "before_relaxation": {"source": "a measured one from the Crystallography Open Database", "space_group": "I4_1/amd", "origin_choice": 2, "cell": {"a": 11.738, "c": 13.696}, "sites": [["Tb", "16g", 0.174, 0.424, 0.875], ["Tb", "16h", 0, 0.0152, 0.341], ["Si", "16h", 0, 0.1256, 0.0956], ["O", "8e", 0, 0.25, 0.1466], ["O", "16h", 0, 0.0177, 0.1718], ["O", "32i", 0.1211, 0.1097, 0.0399], ["S", "4a", 0, 0.75, 0.125], ["S", "4b", 0, 0.25, 0.375], ["S", "16f", 0.3525, 0, 0]]}}, "values": {"formation_energy_eV_per_atom": -3.193, "energy_above_hull_meV_per_atom": 0, "band_gap_eV": 3.06, "gap_is_direct": true, "least_direct_gap_eV": 3.06, "density_g_per_cm3": 6.39, "volume_Å3_per_atom": 14.62, "magnetic_order_without_4f_moments": "none", "dimensions_of_bonding": 3, "is_polar": false, "nearest_neighbours_Å": {"Si–O": 1.62, "Tb–O": 2.29, "Tb–S": 2.78}, "neighbours": {"Tb1": "6 O (2 at 2.39, 2 at 2.40 and 2 at 2.53 Å) and 3 S (1 at 2.84 and 2 at 2.87 Å)", "Tb2": "3 O (1 at 2.29 and 2 at 2.43 Å) and 5 S (2 at 2.78, 1 at 2.81 and 2 at 3.35 Å) [1 more O at 3.17 Å]", "Si": "4 O (2 at 1.62, 1 at 1.63 and 1 at 1.64 Å) [SiO₄ tetrahedron, angles 102 to 123°]", "O1": "2 Si at 1.63 Å (128° apart)", "O2 and O3": "1 Si at 1.62 to 1.64 Å and 3 Tb at 2.29 to 2.53 Å", "S1": "4 Tb at 2.84 Å", "S2": "4 Tb at 2.81 Å", "S3": "6 Tb (2 at 2.78, 2 at 2.87 and 2 at 3.35 Å)"}, "shortest_distances_of_other_pairs_Å": {"Si–Si": 2.93, "Tb–Si": 3.13, "Tb–Tb": 3.73}, "lowest_mixture_of_other_formulas": [{"formula": "Tb2O2S", "space_group": "P-3m1", "share_of_atoms": 0.469, "formation_energy_eV_per_atom": -3.537, "structure_is_from": "the Materials Project"}, {"formula": "SiO2", "space_group": "P3_221", "share_of_atoms": 0.375, "formation_energy_eV_per_atom": -3.021, "structure_is_from": "the Materials Project"}, {"formula": "Tb2S3", "space_group": "Pnma", "share_of_atoms": 0.156, "formation_energy_eV_per_atom": -2.41, "structure_is_from": "the Materials Project"}], "energy_above_that_mixture_meV_per_atom": -25}, "measured": ["Measured at an unlisted temperature: a = 11.738 Å and c = 13.696 Å (Zeitschrift für Naturforschung B 57, 1427, 2002; COD 7222526). The relaxed volume is 0.8% smaller. In the measured cell, the relaxed fractional coordinates put every atom within 0.04 Å of its measured place.", "Measured: density 6.336 g/cm³ (calculated from X-ray cell).", "Measured: volume 14.74 Å³/atom (diffraction)."], "notes_on_the_results": {"notes": ["Through its 6 O and 3 S, Tb1 shares faces with 6 Tb, edges with 2 Tb and 2 Si, and corners with 3 Tb and 2 Si. Through its 3 O and 5 S, Tb2 shares faces with 6 Tb, an edge with 1 Tb, and corners with 9 Tb and 3 Si. Through its 4 O, Si shares edges with 2 Tb, and corners with 5 Tb and 1 Si (Si–O–Si 128°).", "The formation energy is relative to hcp Tb (taken without spin, though weak 5d moments would lower that metal by about 20 meV per atom in r²SCAN with 4f frozen), diamond Si, O₂ molecules and orthorhombic S₈.", "The relaxed crystal is itself among the listed phases, one from the Materials Project, and the Materials Project or the COD lists a sample in its space group.", "No moments survive from a start with parallel spins.", "The band gap is direct, at Γ."]}, "run_times": {"relaxation_and_ground_state": ["The learned potential PET-OMat, first guess at the structure, which DFT may not use (64 atoms): 18 s on 4 vCPUs (AMD EPYC).", "Our DFT code, r²SCAN single point, 2 runs (64 atoms): 16 s (75 k-points) and 22 s (16 k-points, spin-polarised) on 16 vCPUs (AMD EPYC).", "Our DFT code, r²SCAN relaxation (64 atoms, 16 k-points, 6 steps): 18 s on 16 vCPUs (AMD EPYC).", "Our DFT code, r²SCAN single point with band energies, 2 runs (64 atoms, 16 k-points): 11 s (bands at 3 k-points) and 21 s (bands at 32 k-points) on 16 vCPUs (AMD EPYC).", "Together these used 25 vCPU-minutes."]}}